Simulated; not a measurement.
{"material": "amorphous La₂Hf₂O₇", "defect": "H in place of O", "method": "These results are calculated by density functional theory, in the hybrid HSE06 unless a key names another functional. The film is modelled by 6 periodic cells, with no surface, which were chosen from 8 for a low energy and a wide gap. First the learned potential PET-MAD-S 1.6 quenched them from the melt at about 80 K/ps, with springs to keep hot anions from pairing. r²SCAN then aged each by keeping whichever of over 100 local disturbances lowered it, and r²SCAN+rVV10 relaxed it to zero stress. Plain r²SCAN then relaxed its atoms once more. Each site is a random O atom of a cell. The film only relaxes about the defect, and isn't melted or annealed with it, so an impurity that was there during growth may be bonded otherwise. Our plane-wave PAW DFT code relaxed each charge at fixed volume and spin, first in r²SCAN (500 eV) from distorted starts and from the neighbouring charges' structures, and then in HSE06 (450 eV) from the best of those, at Γ. Spin–orbit coupling and zero-point motion are left out. Charged cells have Kumagai and Oba's correction, and vertical levels that of Gake et al., both in our own code, with the film's dielectric constants from perturbation theory in r²SCAN, at Γ in one to three of its cells.", "known_error": "In our tests, mostly on vacancies, H and main-group guests in oxides and nitrides, a site's thermodynamic level in HSE06 moved by 0.05 eV in VASP at the same structures (root mean square), by 0.2 in a cell four times as large, and by 0.2 with 60% more starts, which moved a mean of six sites by 0.1. Most hardly moved, and a few by 1 eV or more. Those starts moved HSE06's vertical levels by 0.4 eV, and formation energies in both HSE06 and r²SCAN by 0.2, apart from two sites in Si₃N₄. Where we compared them, HSE06's gaps of such cells lay from about 1.5 eV under measured ones (SiO₂ and AlN) to about 1 over (Nb₂O₅), so whether a level near an edge is in a real film's gap isn't settled.", "check_against_measurements": "In HSE06, eleven vertical levels in amorphous oxides were 0.9 eV from measured absorption, photoemission and detrapping energies (root mean square), which misses our bar of 0.6, though an absorption also has the attraction that these leave out. The error in a change was 1.2 eV, against 2.1 for predicting none. HSE06's thermodynamic levels in two silicate glasses failed against redox potentials in melts: under 80% of pairs were in order, and changes were worse than predicting none. A melt compensates each charge and these cells don't, and the errors follow the defect's charge, by about 1 eV for each unit.", "definitions": "A level is the Fermi level at which two relaxed charges are equal in energy, whatever barrier lies between them. A vertical level keeps the atoms of its first charge, and has no attraction between electron and hole. Each method's edges are its own highest filled and lowest empty levels of the same cell with nothing added. They can be tail states, and they and the film's own traps can lie on the miscoordinated atoms that a fast quench leaves. U is the level at which a charge gains an electron less that at which it loses one. It is given only at sites where every carrier is on or beside the defect, so its mean needn't be the difference of the mean levels. A carrier counts as spread if under about half of it lies in a sphere of 15 atoms' volume. So small a cell can't hold a shallow, hydrogen-like state. A state with no unpaired electron is spin-restricted. Each method has its own state of each charge, which is the lowest that it found, except that one with a spread carrier has to be 0.7 eV lower to count, and one with a carrier trapped elsewhere 0.5 eV. Charges that weren't tried can be lower, as the film itself can trap further carriers. A bond is any contact within 0.45 Å of the covalent radii's sum that no third atom bridges at over 80°. Formation energies have the Fermi level at the method's own valence edge, and exchange atoms with H₂ molecules and O₂ molecules. They leave out what the glass itself gained, where undoing the defect shows a gain. An atom's spin or share is that in its Voronoi cell.", "charges_tried": ["+1", "0", "−1"], "site": "4 of 6", "place_angstrom": [8.89, 6.51, 7.61], "bonds_of_the_O_that_was_there_in_r2scan": "Hf at 2.03, Hf at 2.06, La at 2.40 Å", "the_host_cells_atoms_by_number_of_bonds_in_r2scan": {"Hf": {"5": 1, "6": 17, "7": 2}, "La": {"6": 4, "7": 8, "8": 8}, "O": {"3": 20, "4": 45, "5": 5}}, "structure_before_relaxing_made_from_the_r2scan_host": {"lattice_angstrom": [[12.115, -0.033, -0.214], [-0.045, 11.335, 0.431], [-0.214, 0.438, 11.78]], "positions_angstrom": {"Hf1": [11.78, 10.47, 8.44], "Hf2": [11.48, 3.93, 7.73], "Hf3": [9.58, 3.86, 5.01], "Hf4": [0.79, 9.04, 11.22], "Hf5": [2.85, 4.09, 6.02], "Hf6": [7.45, 6.61, 6.14], "Hf7": [3.9, 0.92, 6.34], "Hf8": [0.33, 4.53, 2.94], "Hf9": [9.49, 1.21, 7.01], "Hf10": [3.72, 2.42, 3.08], "Hf11": [0.78, 6.91, 5.06], "Hf12": [2.95, 10.09, 8.84], "Hf13": [5.0, 4.72, 8.55], "Hf14": [10.8, 7.06, 7.2], "Hf15": [3.25, 10.85, 0.73], "Hf16": [1.59, 2.28, 0.96], "Hf17": [5.7, 8.06, 9.37], "Hf18": [6.61, 2.56, 7.28], "Hf19": [8.45, 10.87, 1.61], "Hf20": [7.06, 6.31, 0.39], "La21": [6.86, 10.0, 6.96], "La22": [9.32, 9.34, 10.6], "La23": [10.02, 10.01, 4.84], "La24": [6.19, 8.54, 3.3], "La25": [4.07, 7.78, 6.28], "La26": [6.25, 0.02, 9.93], "La27": [6.33, 4.81, 3.33], "La28": [10.46, 1.84, 10.33], "La29": [0.29, 1.5, 4.88], "La30": [9.88, 6.97, 2.95], "La31": [3.67, 7.39, 0.85], "La32": [7.24, 1.2, 3.9], "La33": [8.31, 4.99, 9.38], "La34": [9.49, 2.85, 1.51], "La35": [5.47, 3.1, 11.91], "La36": [1.91, 6.31, 9.0], "La37": [11.8, 10.57, 1.74], "La38": [2.81, 10.19, 4.06], "La39": [11.21, 5.88, 11.34], "La40": [2.29, 2.3, 9.07], "O41": [7.58, 1.0, 8.11], "O42": [5.24, 6.16, 1.79], "O43": [2.29, 2.12, 6.02], "O44": [8.21, 2.67, 5.99], "O45": [6.75, 4.71, 7.19], "O46": [4.05, 3.92, 4.35], "O47": [6.97, 4.8, 12.55], "O48": [9.63, 3.07, 8.34], "O49": [9.87, 9.27, 2.55], "O50": [8.52, 11.35, 6.06], "O51": [7.59, 1.73, 12.24], "O52": [6.16, 7.61, 7.41], "O53": [1.59, 9.38, 1.24], "O54": [10.88, 2.55, 6.19], "O55": [3.54, 2.99, 1.12], "O56": [4.48, 3.05, 7.15], "O57": [9.78, 11.3, 12.07], "O58": [3.11, 10.34, 6.75], "O59": [7.2, 10.55, 3.19], "O60": [10.81, 5.15, 6.13], "O61": [11.02, 7.76, 5.17], "O62": [11.36, 5.74, 8.77], "O63": [7.73, 6.93, 2.14], "O64": [3.67, 7.91, 8.76], "O65": [11.16, 8.19, 11.64], "O66": [5.08, 9.94, 8.79], "O67": [8.05, 8.41, 5.41], "O68": [10.08, 0.16, 8.59], "O69": [0.92, 4.24, 1.02], "O70": [11.79, 10.57, 10.49], "O71": [5.17, 9.45, 5.15], "O72": [1.14, 8.99, 9.14], "O73": [6.03, 5.98, 9.76], "O74": [3.68, 5.57, 7.15], "O75": [4.15, 9.44, 2.09], "O76": [1.37, 4.11, 7.54], "O77": [9.55, 0.65, 2.72], "O78": [3.93, 0.82, 4.26], "O79": [6.22, 3.16, 9.29], "O80": [11.11, 11.31, 6.64], "O81": [1.38, 11.53, 8.6], "O82": [5.44, 8.06, 11.37], "O83": [8.5, 6.93, 11.04], "O84": [0.31, 10.76, 4.24], "O85": [9.7, 4.05, 11.02], "O86": [10.61, 5.0, 1.75], "O87": [2.54, 0.59, 1.94], "O88": [2.93, 9.93, 10.95], "O89": [0.16, 6.55, 3.17], "O90": [1.44, 4.99, 4.81], "O91": [0.82, 7.02, 7.06], "O92": [1.57, 7.12, 11.24], "O93": [8.52, 5.58, 4.7], "O94": [7.6, 9.7, 0.21], "O95": [7.38, 9.25, 9.27], "O96": [3.92, 0.7, 8.39], "O97": [11.09, 3.34, 3.69], "O98": [11.78, 1.6, 0.8], "O99": [5.69, 2.5, 2.6], "O100": [1.88, 1.43, 11.23], "O101": [4.89, 11.77, 0.14], "O102": [10.6, 8.78, 8.16], "O103": [5.83, 6.6, 4.84], "O104": [2.37, 7.94, 4.63], "O105": [1.59, 2.78, 3.08], "O106": [3.48, 4.38, 9.75], "O107": [12.21, 2.99, 9.39], "O108": [5.9, 1.05, 6.05], "O109": [8.31, 3.3, 3.45], "H110": [8.89, 6.51, 7.61]}}, "gap_in_hse06_ev": 5.4, "gap_in_r2scan_ev": 4.3, "levels": [{"charges": "+1/0", "above_valence_edge_in_hse06_ev": 4.18, "below_conduction_edge_in_hse06_ev": 1.22, "above_valence_edge_in_r2scan_ev": 3.35, "notes_on_hse06": ["Here a carrier lies mainly on the film's atoms beyond the defect's first neighbours at charge 0, in a trap that the film has anyway or that the defect made."]}, {"charges": "0/−1", "above_valence_edge_in_hse06_ev": 4.25, "below_conduction_edge_in_hse06_ev": 1.15, "above_valence_edge_in_r2scan_ev": 3.54, "notes_on_hse06": ["Here a carrier lies mainly on the film's atoms beyond the defect's first neighbours at charge 0 and −1, in a trap that the film has anyway or that the defect made."]}], "gained_by_the_glass_itself_in_hse06_ev": 0.65, "gained_by_the_glass_itself_in_r2scan_ev": 0.67, "states_in_hse06": [{"charge": "+1", "unpaired_electrons": 0, "lowest_of_the_charges_tried_at_fermi_levels": "below 4.18 eV", "formation_energy_in_hse06_ev": 0.74, "formation_energy_in_r2scan_ev": 1.72, "correction_included_in_hse06_ev": 0.02, "bonds_of_the_added_H": "Hf at 2.02, Hf at 2.09, La at 2.44 Å", "unpaired_electrons_tried_in_either_method": [0], "starts": {"HSE06": 1, "r²SCAN": 9}, "largest_force_ev_per_angstrom": 0.029, "relaxed_positions_of_atoms_that_moved_over_0.15_angstrom": {"Hf1": [11.94, 10.37, 8.26], "Hf4": [1.02, 9.11, 11.23], "Hf6": [7.41, 6.56, 6.29], "Hf12": [3.11, 10.02, 8.77], "Hf13": [5.09, 4.88, 8.58], "Hf14": [10.5, 7.13, 7.04], "Hf15": [3.2, 11.14, 0.47], "Hf16": [1.48, 2.35, 1.05], "Hf17": [5.74, 8.14, 9.56], "Hf20": [7.22, 6.0, 0.2], "La21": [6.79, 10.2, 7.32], "La22": [9.49, 9.36, 10.5], "La24": [6.01, 8.7, 2.27], "La25": [4.26, 7.86, 5.99], "La26": [6.4, 0.26, 10.2], "La28": [10.96, 1.63, 10.21], "La29": [0.43, 1.37, 5.0], "La31": [3.44, 5.34, 0.3], "La33": [8.51, 4.64, 9.58], "La34": [9.63, 2.81, 1.4], "La35": [5.67, 3.12, 12.13], "La36": [1.85, 6.58, 8.75], "La38": [2.83, 10.06, 3.58], "La39": [11.22, 6.05, 11.31], "La40": [2.45, 2.5, 9.0], "O42": [5.56, 5.03, 1.22], "O43": [2.28, 2.3, 6.25], "O47": [7.57, 4.48, 11.84], "O48": [9.69, 2.93, 8.38], "O51": [7.47, 1.61, 12.36], "O52": [6.2, 7.77, 7.45], "O53": [1.66, 9.64, 1.23], "O55": [3.48, 3.2, 1.2], "O56": [4.48, 3.25, 7.31], "O58": [4.17, 10.18, 6.86], "O59": [7.32, 10.32, 3.3], "O60": [10.65, 5.15, 6.12], "O61": [10.93, 7.78, 5.01], "O62": [11.11, 5.61, 8.76], "O63": [7.59, 6.62, 2.07], "O64": [3.8, 7.99, 8.79], "O65": [11.32, 8.41, 11.68], "O66": [5.15, 10.09, 9.38], "O67": [8.72, 8.1, 6.22], "O69": [1.08, 4.41, 1.05], "O70": [12.05, 10.66, 10.28], "O71": [4.72, 9.01, 4.12], "O73": [6.25, 6.06, 9.77], "O74": [3.74, 5.73, 7.16], "O75": [4.34, 10.1, 1.66], "O76": [1.4, 4.41, 7.66], "O78": [3.3, 0.77, 4.32], "O81": [1.61, 11.01, 7.62], "O82": [5.54, 7.83, 11.56], "O83": [8.79, 6.89, 11.07], "O84": [0.16, 10.78, 4.18], "O85": [10.21, 3.85, 10.99], "O87": [2.6, 0.82, 1.8], "O88": [2.77, 10.26, 10.77], "O91": [0.45, 7.1, 7.05], "O94": [7.41, 9.69, 0.46], "O96": [3.74, 0.76, 8.3], "O99": [5.61, 2.32, 2.73], "O100": [1.61, 1.82, 11.1], "O101": [4.69, 12.24, -0.28], "O102": [10.72, 8.72, 8.26], "O103": [5.97, 6.58, 4.91], "O104": [2.19, 8.19, 4.89], "O106": [3.56, 4.75, 9.95], "O107": [12.31, 2.29, 8.49], "O108": [5.75, 1.23, 5.94], "H110": [8.84, 6.25, 7.78]}}, {"charge": "0", "unpaired_electrons": 1, "carriers": "some trapped elsewhere in the film", "lowest_of_the_charges_tried_at_fermi_levels": "above 4.18 eV and below 4.25 eV", "formation_energy_in_hse06_ev": 4.92, "formation_energy_in_r2scan_ev": 5.07, "bonds_of_the_added_H": "Hf at 2.02, Hf at 2.07, La at 2.44 Å", "atoms_with_most_spin": [{"atom": "Hf16", "spin": 0.19, "from_the_added_atom_angstrom": 7.5, "bonds": "O at 1.99, O at 2.04, O at 2.10, O at 2.14, O at 2.15, O at 2.23 Å"}, {"atom": "O69", "spin": 0.1, "from_the_added_atom_angstrom": 6.7, "bonds": "Hf at 2.03, Hf at 2.15, La at 2.48, La at 2.55 Å"}], "other_minima": [{"uncorrected_energy_over_this_in_hse06_ev": 0.05, "unpaired_electrons": 1}], "unpaired_electrons_tried_in_either_method": [1], "starts": {"HSE06": 3, "r²SCAN": 17}, "largest_force_ev_per_angstrom": 0.013, "relaxed_positions_of_atoms_that_moved_over_0.15_angstrom": {"Hf1": [11.92, 10.36, 8.26], "Hf4": [0.99, 9.1, 11.25], "Hf12": [3.08, 10.03, 8.79], "Hf13": [5.12, 4.89, 8.56], "Hf14": [10.48, 7.12, 7.04], "Hf15": [3.21, 11.09, 0.49], "Hf17": [5.73, 8.16, 9.56], "Hf19": [8.55, 10.78, 1.72], "Hf20": [7.2, 6.01, 0.2], "La21": [6.76, 10.23, 7.32], "La22": [9.51, 9.31, 10.5], "La24": [6.01, 8.69, 2.4], "La25": [4.25, 7.89, 6.03], "La26": [6.44, 0.21, 10.23], "La28": [10.96, 1.65, 10.2], "La29": [0.43, 1.36, 5.02], "La31": [3.38, 5.29, 0.28], "La33": [8.51, 4.69, 9.58], "La34": [9.62, 2.81, 1.41], "La35": [5.66, 3.12, 12.15], "La36": [1.85, 6.56, 8.77], "La38": [2.81, 10.09, 3.63], "La40": [2.39, 2.58, 9.1], "O42": [5.54, 5.03, 1.23], "O43": [2.24, 2.32, 6.27], "O47": [7.54, 4.49, 11.83], "O48": [9.68, 2.93, 8.38], "O51": [7.47, 1.6, 12.41], "O52": [6.2, 7.79, 7.43], "O53": [1.62, 9.63, 1.25], "O55": [3.5, 3.16, 1.19], "O56": [4.48, 3.21, 7.3], "O58": [4.15, 10.23, 6.91], "O59": [7.39, 10.28, 3.36], "O61": [10.93, 7.79, 5.01], "O62": [11.02, 5.63, 8.72], "O63": [7.59, 6.62, 2.07], "O64": [3.8, 8.0, 8.76], "O65": [11.31, 8.33, 11.66], "O66": [5.14, 10.11, 9.39], "O67": [8.71, 8.1, 6.18], "O69": [1.13, 4.5, 1.19], "O70": [12.0, 10.61, 10.29], "O71": [4.77, 9.16, 4.26], "O73": [6.28, 6.09, 9.72], "O74": [3.75, 5.72, 7.15], "O75": [4.29, 10.0, 1.73], "O76": [1.38, 4.43, 7.67], "O78": [3.27, 0.78, 4.38], "O79": [6.31, 3.28, 9.24], "O81": [1.57, 10.98, 7.59], "O82": [5.54, 7.82, 11.53], "O83": [8.76, 6.9, 11.07], "O85": [10.16, 3.84, 10.99], "O87": [2.61, 0.81, 1.79], "O88": [2.78, 10.19, 10.81], "O91": [0.45, 7.1, 7.06], "O94": [7.38, 9.67, 0.54], "O95": [7.46, 9.3, 9.39], "O96": [3.64, 0.77, 8.36], "O99": [5.59, 2.3, 2.74], "O100": [1.6, 1.63, 11.11], "O101": [4.73, 12.17, -0.22], "O104": [2.21, 8.16, 4.87], "O106": [3.66, 4.76, 9.94], "O107": [12.29, 2.24, 8.44], "O108": [5.75, 1.21, 5.96], "H110": [8.8, 6.25, 7.73]}}, {"charge": "−1", "unpaired_electrons": 0, "carriers": "some trapped elsewhere in the film", "lowest_of_the_charges_tried_at_fermi_levels": "above 4.25 eV", "formation_energy_in_hse06_ev": 9.18, "formation_energy_in_r2scan_ev": 8.61, "correction_included_in_hse06_ev": 0.12, "bonds_of_the_added_H": "Hf at 2.04, Hf at 2.08, La at 2.43 Å", "trapped_pairs": [{"what": "a pair of electrons", "mainly_on": [{"atom": "Hf16", "share": 0.18, "from_the_added_atom_angstrom": 7.5, "bonds": "O at 2.00, O at 2.07, O at 2.11, O at 2.14, O at 2.19, O at 2.27 Å"}, {"atom": "La39", "share": 0.13, "from_the_added_atom_angstrom": 4.4, "bonds": "O at 2.37, O at 2.39, O at 2.46, O at 2.50, O at 2.56, O at 2.60, O at 3.12 Å"}]}], "unpaired_electrons_tried_in_either_method": [0, 2], "starts": {"HSE06": 1, "r²SCAN": 23}, "largest_force_ev_per_angstrom": 0.03, "relaxed_positions_of_atoms_that_moved_over_0.15_angstrom": {"Hf1": [11.9, 10.33, 8.25], "Hf4": [0.96, 9.06, 11.28], "Hf7": [3.77, 0.89, 6.41], "Hf10": [3.58, 2.32, 3.15], "Hf11": [0.64, 7.01, 5.11], "Hf13": [5.14, 4.86, 8.57], "Hf14": [10.48, 7.11, 7.06], "Hf15": [3.21, 11.04, 0.52], "Hf16": [1.54, 2.42, 0.91], "Hf17": [5.71, 8.15, 9.57], "Hf19": [8.56, 10.79, 1.71], "Hf20": [7.1, 5.98, 0.24], "La21": [6.73, 10.22, 7.32], "La22": [9.52, 9.33, 10.46], "La23": [9.89, 9.89, 4.81], "La24": [6.03, 8.68, 2.49], "La25": [4.21, 7.88, 6.07], "La26": [6.45, 0.19, 10.25], "La27": [6.37, 4.82, 3.48], "La28": [10.99, 1.65, 10.18], "La29": [0.42, 1.33, 5.04], "La30": [9.96, 7.04, 1.91], "La31": [3.36, 5.26, 0.29], "La33": [8.49, 4.62, 9.55], "La34": [9.61, 2.8, 1.39], "La35": [5.64, 3.09, 12.16], "La36": [1.87, 6.51, 8.79], "La38": [2.79, 10.06, 3.65], "La39": [11.51, 5.71, 11.16], "La40": [2.35, 2.6, 9.16], "O42": [5.53, 4.98, 1.27], "O43": [2.24, 2.3, 6.26], "O47": [7.53, 4.49, 11.8], "O48": [9.67, 2.9, 8.36], "O49": [9.97, 9.31, 2.44], "O50": [8.39, 11.26, 6.12], "O51": [7.43, 1.58, 12.39], "O52": [6.17, 7.8, 7.46], "O53": [1.58, 9.59, 1.27], "O54": [10.78, 2.53, 6.07], "O56": [4.48, 3.17, 7.31], "O57": [9.7, 11.34, 11.94], "O58": [4.14, 10.21, 6.96], "O59": [7.45, 10.25, 3.39], "O60": [10.66, 5.13, 6.1], "O61": [11.01, 7.93, 5.21], "O62": [10.96, 5.58, 8.72], "O63": [7.56, 6.6, 2.1], "O65": [11.28, 8.22, 11.77], "O66": [5.12, 10.1, 9.44], "O67": [8.69, 8.08, 6.22], "O68": [10.08, 0.01, 8.52], "O69": [1.25, 4.55, 1.26], "O70": [11.93, 10.53, 10.31], "O71": [4.78, 9.2, 4.34], "O73": [6.32, 6.09, 9.72], "O75": [4.27, 9.92, 1.77], "O76": [1.38, 4.39, 7.66], "O78": [3.25, 0.75, 4.4], "O80": [11.0, 11.23, 6.57], "O81": [1.56, 10.94, 7.58], "O82": [5.44, 7.77, 11.53], "O83": [8.73, 7.08, 11.4], "O85": [10.1, 3.79, 10.93], "O86": [10.78, 4.87, 1.52], "O87": [2.59, 0.77, 1.8], "O88": [2.74, 10.13, 10.84], "O89": [-0.09, 6.55, 3.28], "O91": [0.46, 6.99, 7.11], "O93": [8.33, 5.46, 4.84], "O94": [7.37, 9.64, 0.59], "O95": [7.45, 9.28, 9.42], "O96": [3.58, 0.75, 8.39], "O99": [5.57, 2.23, 2.76], "O100": [1.57, 1.52, 11.13], "O101": [4.73, 12.12, -0.19], "O102": [10.68, 8.68, 8.31], "O104": [2.18, 8.11, 4.86], "O106": [3.74, 4.72, 9.97], "O107": [12.29, 2.14, 8.35], "O108": [5.74, 1.17, 5.98], "O109": [8.22, 3.29, 3.33], "H110": [8.77, 6.27, 7.78]}}]}